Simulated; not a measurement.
{"formula": "Sr5Cu4", "space_group": "P6_3/mcm", "property": "electric field gradients and quadrupole couplings", "method": {"name": "r²SCAN", "program": "dft", "known_error": "In our tests on 74 crystals, 83 quadrupole couplings of various elements lay typically 10% from the measured ones, and within 25% four times in five, though small ones can be far off."}, "caution": "Some of these results are doubtful; see the notes after them.", "structure": {"cell": {"a": 9.271, "c": 7.473}, "sites": [["Sr", "4d", "1/3", "2/3", 0], ["Sr", "6g", 0.2576, 0, 0.25], ["Cu", "2b", 0, 0, 0], ["Cu", "6g", 0.602, 0, 0.25]], "relaxed_in": "r²SCAN", "starting_structure": "a guess, made by putting other elements into a known structure and scaling its cell"}, "values": {"sites": null}, "ground_state": {"method": "r²SCAN", "program": "dft", "energy_above_hull_meV_per_atom": 207, "magnetic_order": "none"}, "notes_on_the_results": {"notes": ["The gradients are for atoms at rest. Vzz is the tensor's principal value of largest size, in 10²¹ V/m², and η its asymmetry. C_Q is the size of eQVzz/h, for ⁶³Cu, which has spin 3/2 and Q = −220 mb (Stone, IAEA, INDC(NDS)-0833, 2021). A site's number counts its element's sites in the structure's order. None is given as a value, since a gradient at Cu didn't settle.", "The gradient at Cu1 didn't settle, since its Vzz of about +0.21 changes by 0.06 on a coarser mesh of k-points.", "At Cu2, Vzz = −1.68 along c and η = 0.92, so ⁶³Cu has C_Q = 8.95 MHz and its NQR line at 5.07 MHz.", "By Löwdin's projections, Cu2's d orbitals hold 9.81 electrons, and dxy + dx²−y² − (dxz + dyz)/2 − dz² is −0.02, with z along the axis of Vzz. These counts move charge from anions to cations, so they compare only between sites with like neighbours, and to about 0.03 electron. A positive imbalance makes Vzz more positive, but uneven p orbitals, which aren't counted, often outweigh it.", "Vzz at other sites: Sr1 +0.47, Sr2 −1.66.", "At another element's site that isn't called unsure, a coarser mesh of k-points may change the gradient by up to a quarter, or by 0.04 × 10²¹ V/m² where it is small."]}, "run_times": {"this_property": ["r²SCAN single point with electric field gradients, 2 runs (18 atoms): 19 s (189 k-points) and 28 s (441 k-points) on 16 vCPUs (Intel Xeon).", "r²SCAN single point (18 atoms, 189 k-points): 12 s on 16 vCPUs (AMD EPYC).", "Together these used 16 vCPU-minutes."]}}